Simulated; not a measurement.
{"material": "rutile TiO₂ with 2 Y for Ti and 1 O vacancy in 8 formula units, in the lowest arrangement found, as a (001) film at 0% biaxial strain", "wanted": "its permittivity, soft modes and gap, as a capacitor's dielectric", "series": ["rutile TiO₂ with 2 M for Ti and 1 O vacancy in 8 formula units, in the lowest arrangement found, as a (001) film at 0% biaxial strain: M changes", "rutile TiO₂ with 2 Y for Ti and 1 O vacancy in 8 formula units, in the lowest arrangement found, as a (hkl) film at 0% biaxial strain: the film's plane changes", "rutile TiO₂ with 2 Y for Ti and 1 O vacancy in 8 formula units, in the lowest arrangement found, as a (001) film under biaxial strain: the strain changes"], "method": "Plane-wave PAW DFT in VASP 6.6.1 (a patched build, r10), at 0 K and without spin, in a neutral periodic cell, Ti₆Y₂O₁₅. It has a cutoff of 600 eV, mostly the GW potentials, a correction for Pulay stress, and 16 k-points, moved a quarter of a step off Γ. The learned potential PET-MAD relaxed all 16 distinct arrangements of the added and missing atoms, and the film keeps the stress-free cell's. It then searched for distortions from 33 shaken starts, and PBEsol relaxed its lowest minimum. The arrangements had two searches, of which the second and longer favoured symmetric ones, and replaced the first only if PBEsol put it 3 meV per formula unit lower. As the cell repeats, its added Y atoms form endless sheets of sites under 4.7 Å apart. Each functional relaxed the atoms and the lattice itself, and went on downhill wherever a vibration at Γ was unstable, alone or with a strain, whose stiffness was taken from the learned potential. So only distortions with this cell's period were tried. The film is a bulk cell with no surfaces, which can stretch and shear out of its plane. Its strain is counted from the stress-free cell's lattice in the same functional, with the shear that its dopants' order gives it, and is positive in tension. Force constants are by central differences: along all 66 directions in PBEsol, and along the soft and polar ones (12 in r²SCAN+rVV10 and 12 in the LDA) in the others, with PBEsol's between the rest. Optical permittivities and Born charges are by perturbation theory, which VASP doesn't have for meta-GGAs. So each permittivity that is labelled r²SCAN+rVV10 has that functional's structure and forces, but PBEsol's optical part and Born charges on that structure. For fields of 1 MV/cm, the atoms are relaxed at fixed strain under the field's forces on their zero-field Born charges, with the symmetry that the field leaves. Gaps are on a finer mesh through Γ. A hybrid's is for the r²SCAN+rVV10 structure, as PBEsol's gap there plus the hybrid's change from it on a coarse mesh. The dielectric-dependent hybrid is PBE0 with its share of exact exchange set to 1 over PBEsol's mean optical permittivity there.", "definitions": "Permittivities are relative and at fixed strain, for one domain with classical ions at 0 K, and have no part from moving walls, hopping defects or carriers. a, b and c are the conventional axes of the ideal rutile structure, as this cell deforms them. Where it shears them, values along a, b and c are along the three perpendicular directions that lie nearest to them. A mean is a third of the trace. A numerical range is for every force constant being 0.1 eV/Å² stiffer or softer, and a permittivity is given as over a value where a direction that carries a dipole is too flat to resolve. The permittivity between two fields is the change in electric displacement over the change in field, each applied to the relaxed cell. An axis's soft mode is the lowest transverse vibration that gives at least a tenth of the ions' permittivity along it, or else the one that gives most. Where several give about a tenth, a slight change in the forces can change which that is. Even with no strain, a film's plane can split equal vibrations, and so their share. A negative frequency is an imaginary one. A polar distortion is one that allows a polarisation which the ions on their ideal sites wouldn't, and may be only a dopant's off-centring. Shifts are from the nearest ideal sites, less the anions' mean shift. Their polarisation has no part from the electrons, and includes that of the atoms that move around a dopant or vacancy, which isn't ferroelectricity. Space groups hold within 0.012 Å, and coordinations are Hoppe's effective ones. A cell's framework is the bonds of the cations on Ti's sites, up to 1.3 times each one's mean length. The cell counts as its phase while it keeps most of the ideal framework's bonds, gains few others, and keeps roughly its shape, so it may be tilted, distorted, or rebuilt around a dopant.", "known_errors": ["Against measurements, where the first method is judged by marks that were set beforehand. In these checks alone, a cell with any polar distortion counts as having a 1/ε of 0, since none of the measured crystals is ferroelectric.", "1/ε of rutile, anatase, SnO₂ and GeO₂ at room temperature, in r²SCAN+rVV10, PBEsol and the LDA: 7 values are off by a mean 27%, 31% and 21%, or with signs −23%, −31% and −19% (mark 20%). That misses.", "1/ε of rutile, titanates and BaZrO₃ under 50 K, in r²SCAN+rVV10, PBEsol and the LDA: 6 values are off by a mean 32%, 49% and 31%, or with signs −27%, −49% and −2.7% (mark 20%). That misses.", "1/ε between undoped oxides or their axes, in r²SCAN+rVV10, PBEsol and the LDA: 20 changes are off by 23%, 24% and 26% of their mean size (mark 50%); the sign is right in 20, 20 and 20 of 20 (mark 80%). That passes. Scored again afterwards, with each polar cell's own permittivity: 20 changes are off by 24%, 26% and 26% of their mean size; the sign is right in 20, 19 and 20 of 20.", "1/ε with doping or alloying, in rutile, perovskites and MgO, where Al in rutile has only a sign, in r²SCAN+rVV10, PBEsol and the LDA: 7 changes are off by 132%, 122% and 136% of their mean size (mark 50%); the sign is right in 8, 5 and 7 of 10 (mark 80%). That misses. Scored again afterwards, with each polar cell's own permittivity: 7 changes are off by 62%, 72% and 63% of their mean size; the sign is right in 8, 6 and 7 of 10.", "Anatase's soft mode under strain, with no measurement on strained rutile, in r²SCAN+rVV10, PBEsol and the LDA: 3 changes are off by 113%, 121% and 62% of their mean size (mark 50%); the sign is right in 3, 3 and 3 of 3 (mark 100%). That misses.", "SrTiO₃'s permittivity between ±1 MV/cm at room temperature, from a fit that is probably extrapolated, and which of two directions in rutile a field lowers more, in r²SCAN+rVV10, PBEsol and the LDA: 1 value is off by 39%, 54% and 17%, or with signs 39%, 54% and 17% (mark 30%); the sign is right in 1, 1 and 1 of 1 (mark 100%). That misses.", "Undoped oxides' soft modes at room temperature, in r²SCAN+rVV10, PBEsol and the LDA: 11 values are off by a mean 17%, 27% and 15%, or with signs −14%, −27% and −9% (mark 15%). That misses.", "Lattice constants from rutile to RuO₂, IrO₂ and SnO₂, in r²SCAN+rVV10, PBEsol and the LDA: 6 changes are off by 10%, 17% and 16% of their mean size (mark 20%); the sign is right in 6, 6 and 6 of 6 (mark 100%). That passes.", "Undoped oxides' lattice constants at room temperature, in r²SCAN+rVV10, PBEsol and the LDA: 12 values are off by a mean 0.2%, 0.3% and 1.2%, or with signs −0.2%, −0.3% and −1.2% (mark 0.5%). That passes.", "Undoped oxides' optical permittivity, which for the first method is PBEsol's on its structure, in r²SCAN+rVV10, PBEsol and the LDA: 7 values are off by a mean 15%, 16% and 15%, or with signs 15%, 16% and 15% (mark 10%). That misses.", "Undoped oxides' gaps, mostly optical ones, in HSE06, the dielectric-dependent hybrid, r²SCAN+rVV10, PBEsol and the LDA: 18 values are off by a mean 8%, 6%, 29%, 42% and 40%, or with signs −2.6%, 3.0%, −29%, −42% and −40% (mark 10%); 11 changes are off by 38%, 20%, 38%, 48% and 43% of their mean size (mark 50%); the sign is right in 10, 11, 10, 9 and 10 of 11 (mark 80%). That passes.", "Undoped rutile TiO₂ is much too soft here. Its permittivity in r²SCAN+rVV10 is about 270 along a and 440 along c, against a measured 90 and 167 at room temperature, and 115 and 251 at 4 K (Samara and Peercy). So it probably turns polar too readily with strain or dopants. In PBEsol even the stress-free crystal distorts, by its vibration at (½, ½, ¼), which the real one doesn't.", "A ferroelectric cell's permittivity is that of one frozen domain. So a dopant or strain that makes it more polar can lower it here, and yet raise it at room temperature, by bringing the Curie point nearer. No such permittivity has a check against measurements.", "A finer k-mesh moved a soft mode's force constant by up to 0.1 eV/Å² in rutile, anatase and SrTiO₃, which is about 3% of a permittivity of 100, and 30% of one of 1,000. Equivalent axes can differ by as much. Four cases were repeated whole on finer meshes, which moved their gaps by under 1%.", "In the first 63 repeats in Quantum ESPRESSO, with other potentials, PBEsol's 1/ε differed by a median 3%. Soft crystals differed more: KTaO₃'s permittivity was about 330 here and 2,500 there, and BaO's 109 and 75.", "A doped cell is one arrangement, and not an average over them. So the arrangement, and the cell's shape, can decide the sign of a change, and of a trend with the share.", "The learned potential slightly favours polar forms. Of the first 135 cells that were searched again from another seed, two ended lower, by 1 and 4 meV per formula unit. "], "static_permittivity_normal_to_the_film": {"r²SCAN+rVV10": 44.5, "PBEsol": 45.3, "LDA": 39.6}, "static_permittivity_along_a_b_c": {"r²SCAN+rVV10": [29.3, 29.3, 44.5], "PBEsol": [30.3, 30.3, 45.3], "LDA": [28.9, 28.9, 39.6]}, "mean_static_permittivity": {"r²SCAN+rVV10": 34.4, "PBEsol": 35.3, "LDA": 32.4}, "principal_static_permittivities": {"r²SCAN+rVV10": [13.6, 44.5, 45.1], "PBEsol": [14.1, 45.3, 46.4], "LDA": [13.9, 39.6, 43.8]}, "optical_permittivity_along_a_b_c": {"PBEsol on the r²SCAN+rVV10 structure": [5.34, 5.34, 5.9], "PBEsol": [5.32, 5.32, 5.9], "LDA": [5.41, 5.41, 6.0]}, "normal to the film": {"static_permittivity's_numerical_range": {"r²SCAN+rVV10": [43.3, 45.8], "PBEsol": [44.1, 46.8], "LDA": [38.8, 40.6]}, "permittivity_between_fields_of_±1_MV_per_cm": {"r²SCAN+rVV10": 44.4, "PBEsol": 45.4, "LDA": 39.5}, "polarisation_gained_in_each_field_uC_per_cm2": {"r²SCAN+rVV10": [3.84, 3.84], "PBEsol": [3.93, 3.93], "LDA": [3.4, 3.4]}, "energy_stored_in_each_field_J_per_cm3": {"r²SCAN+rVV10": [1.92, 1.92], "PBEsol": [1.96, 1.96], "LDA": [1.7, 1.7]}}, "soft_mode_along_a_b_c_per_cm": {"r²SCAN+rVV10": [251, 251, 123], "PBEsol": [244, 244, 120], "LDA": [251, 251, 132]}, "its_share_of_the_ions'_permittivity": {"r²SCAN+rVV10": [0.29, 0.29, 0.27], "PBEsol": [0.32, 0.32, 0.27], "LDA": [0.3, 0.3, 0.21]}, "the_cell's_lowest_and_highest_optical_vibration_per_cm": {"PBEsol": [48, 809]}, "gap_eV": {"r²SCAN+rVV10": 2.96, "PBEsol": 2.57, "LDA": 2.54, "HSE06": 4.18, "dielectric-dependent hybrid": 4.26}, "dielectric-dependent_hybrid's_share_of_exact_exchange": 0.181, "space_group": {"r²SCAN+rVV10": "Imm2, whose arrangement is itself polar", "PBEsol": "Imm2, whose arrangement is itself polar", "LDA": "Imm2, whose arrangement is itself polar"}, "a_b_c_A": {"r²SCAN+rVV10": [4.746, 4.746, 3.143], "PBEsol": [4.757, 4.757, 3.126], "LDA": [4.704, 4.704, 3.105]}, "angles_deg": {"r²SCAN+rVV10": [90.0, 90.0, 83.9], "PBEsol": [90.0, 90.0, 83.7], "LDA": [90.0, 90.0, 84.1]}, "volume_per_formula_unit_A3": {"r²SCAN+rVV10": 35.2, "PBEsol": 35.16, "LDA": 34.18}, "mean_polar_shift_of_Ti_along_a_b_c_A": {"r²SCAN+rVV10": [0.082, 0.082, 0.0], "PBEsol": [0.083, 0.083, 0.0], "LDA": [0.076, 0.076, 0.0]}, "polarisation_of_the_ions'_shifts_by_formal_charges_uC_per_cm2": {"r²SCAN+rVV10": 10.5, "PBEsol": 10.3, "LDA": 9.7}, "as_a_film": {"normal_along_a_b_c": [0.0, 0.0, 1.0], "mean_stress_in_the_plane_GPa": {"r²SCAN+rVV10": 0.0, "PBEsol": 0.0, "LDA": 0.0}, "energy_over_the_stress-free_cell_meV_per_formula_unit": {"r²SCAN+rVV10": 0.0, "PBEsol": 0.0, "LDA": 0.0}}, "what_explains_them_in_r²SCAN+rVV10": {"by_element": {"Ti": {"mean_bond_A": 1.905, "shortest_bond_A": 1.763, "coordination": 4.9, "largest_shift_A": 0.45, "mean_PBEsol_born_charge_along_a_b_c_e": [5.16, 5.16, 5.91]}, "Y": {"mean_bond_A": 2.239, "shortest_bond_A": 2.201, "coordination": 5.9, "largest_shift_A": 0.16, "mean_PBEsol_born_charge_along_a_b_c_e": [4.06, 4.06, 4.74]}, "O": {"largest_shift_A": 0.26, "mean_PBEsol_born_charge_along_a_b_c_e": [-2.6, -2.6, -2.99]}}, "framework's_bonds": {"ideal": 45, "lost": 1, "new": 0}, "cations_on_the_sites_beside_each_anion_vacancy": ["Ti Ti Ti"], "valence_edge": {"over_the_mean_potential_at_the_oxygen_cores_eV": 122.43, "elements'_shares": {"O": 0.99}}, "conduction_edge": {"over_the_mean_potential_at_the_oxygen_cores_eV": 125.39, "elements'_shares": {"Ti": 0.93, "O": 0.06}}}, "changes": {"from": "rutile TiO₂ with 2 Y for Ti and 1 O vacancy in 8 formula units, in the lowest arrangement found, stress-free", "1000 over the mean static permittivity": {"r²SCAN+rVV10": 0.0, "PBEsol": 0.0, "LDA": 0.0, "methods_agree_on_the_sign": "too close to tell"}, "the gap, in eV": {"r²SCAN+rVV10": 0.0, "PBEsol": 0.0, "LDA": 0.0, "HSE06": 0.0, "dielectric-dependent hybrid": 0.0, "methods_agree_on_the_sign": "too close to tell"}}, "r²SCAN+rVV10_structure": {"cell_A": [[4.993, 4.993, 0.0], [4.487, -4.486, 0.0], [-4.74, -0.253, -6.285]], "fractional_positions": {"Ti": "0.3597 0.8927 0.7855; 0.0742 0.6073 0.2145; 0.8816 0.3658 0.7315; 0.3065 0.2500 0.5000; 0.6501 0.1342 0.2685; 0.8120 0.7500 0.5000", "Y": "0.9757 0.0001 0.0003; 0.4755 0.4999 0.9997", "O": "0.3734 0.1452 0.7177; 0.3734 0.5725 0.7177; 0.0691 0.7500 0.5000; 0.1557 0.3548 0.2823; 0.1557 0.9275 0.2823; 0.1530 0.4936 0.9873; 0.8504 0.0574 0.7148; 0.8504 0.6575 0.7148; 0.5600 0.2500 0.5000; 0.9310 0.2500 0.5000; 0.6356 0.4426 0.2852; 0.3049 0.9996 0.9992; 0.6657 0.0064 0.0127; 0.6356 0.8425 0.2852; 0.8056 0.5004 0.0008"}}, "run_times": ["a search with the learned potential PET-MAD, 2 runs (23 atoms): 67 to 112 s each on 16 vCPUs (AMD EPYC).", "a search with the learned potential PET-MAD (23 atoms): 186 s on 32 vCPUs (AMD EPYC).", "PBEsol relaxation in VASP, 4 runs (23 atoms): 187 to 312 s each on 16 vCPUs (AMD EPYC, Intel Xeon).", "PBEsol forces on displaced atoms in VASP, 8 runs (23 atoms): 904 to 1,573 s each on 16 vCPUs (AMD EPYC, Intel Xeon).", "r²SCAN+rVV10 relaxation in VASP, 2 runs (23 atoms): 1,130 to 1,190 s each on 16 vCPUs (AMD EPYC, Intel Xeon).", "PBEsol permittivity and Born charges by perturbation theory in VASP, 3 runs (23 atoms): 1,489 to 1,624 s each on 16 vCPUs (AMD EPYC).", "r²SCAN+rVV10 forces on displaced atoms in VASP, 8 runs (23 atoms): 416 to 1,102 s each on 16 vCPUs (AMD EPYC, Intel Xeon).", "r²SCAN+rVV10 relaxation under constant forces in VASP (23 atoms): 1,743 s on 16 vCPUs (AMD EPYC).", "r²SCAN+rVV10 levels on a fine mesh in VASP (23 atoms): 491 s on 16 vCPUs (AMD EPYC).", "PBEsol relaxation under constant forces in VASP (23 atoms): 411 s on 16 vCPUs (AMD EPYC).", "PBEsol levels on a fine mesh in VASP, 3 runs (23 atoms): 251 to 405 s each on 16 vCPUs (AMD EPYC, Intel Xeon).", "LDA relaxation in VASP, 2 runs (23 atoms): 249 to 421 s each on 16 vCPUs (AMD EPYC).", "LDA forces on displaced atoms in VASP, 2 runs (23 atoms): 890 to 915 s each on 16 vCPUs (AMD EPYC).", "LDA permittivity and Born charges by perturbation theory in VASP (23 atoms): 1,230 s on 16 vCPUs (AMD EPYC).", "LDA relaxation under constant forces in VASP (23 atoms): 343 s on 16 vCPUs (AMD EPYC).", "LDA levels on a fine mesh in VASP (23 atoms): 318 s on 16 vCPUs (AMD EPYC).", "HSE06 single point in VASP, 2 runs (23 atoms): 731 to 970 s each on 32 vCPUs (AMD EPYC).", "dielectric-dependent hybrid single point in VASP (23 atoms): 634 s on 32 vCPUs (Intel Xeon)."]}